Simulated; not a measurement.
{"what": "The least recoil energy that knocks Hf off a surface, as in sputtering and in the ion step of plasma atomic layer etching", "surface": "bare monoclinic HfO₂(-111)", "kick": "It's given to the Hf atom, 50° from the outward normal, towards one azimuth that was drawn at random from those with no atom straight ahead.", "series": "Other records change the material, its ending, the modifier, its coverage, the kicked atoms or the angle.", "method": "Born–Oppenheimer molecular dynamics in plane-wave PAW DFT, with r²SCAN in VASP, a cutoff of 400 eV and no dipole correction. It has Γ alone, Gaussian smearing of 0.08 eV, whose free energy it follows, and the PAW files Hf_pv and O.", "search": "The kicked atoms are given one common velocity, and the rest start still, at 0 K. Velocity Verlet moves them on VASP's forces, with no thermostat and a time step that keeps each move under about 0.1 Å. As bonds stretch, the electrons are solved again from spin-polarised starts, and a lower state is taken. A trial near the threshold then goes back to about where that state became the lower. The energy that it still gains is added to the outward motion of the kicked atoms and their ligands. A trial ends once the leading atom has turned back, or has come clear, with whatever it carries, by 2.5 Å more than the covalent radii's sum and at least 4 Å, or by 0.8 Å less once it's over the whole slab and pulled by under 0.2 eV/Å. One that does neither in 1.6 ps or 700 steps, or that nears the slab's next image, counts as not leaving. One that is clear counts as leaving if it has energy to spare. That is its kinetic energy along the normal, less the binding that remains and the numerical drift of the total energy, of which a hot molecule, or one with atoms that weren't kicked, is charged only its rise's share. The binding comes from the slab and the fragment calculated apart, each neutral and as it stands. Kicks are tried until one that takes it off and one that doesn't lie within 6%. That assumes that a stronger kick never does less, which can fail where the atom runs into others or can take them with it. Where that seemed likely, a weaker kick was tried too.", "limits": "This is one site and one direction, and counts only the first flight. What leaves is taken to be neutral, and the electrons stay in their lowest state that was found. Their total spin is free to change, which a real flight may be too quick for, and would then cost more. There are no vibrations, which would spread the threshold, and no spin–orbit coupling, which would lower it for a heavy open-shell atom. It isn't the ion energy at which sputtering begins, since an ion passes on only part of its energy, and that has to be turned outwards.", "check_against_measurements": "Three thresholds in r²SCAN were checked against electron-beam damage. A threshold's largest part is the energy to free an atom, which was checked by 24 elements' cohesive energies, without zero-point or spin–orbit terms. In r²SCAN those are a mean of 0.36 eV (6%) off, and the differences between elements 0.51 eV (25%), of which 94% have the right sign. The three thresholds meet the marks that were set beforehand, and those differences miss theirs, of 20%. Neither check has a surface of this sort, so it's unchecked.", "slab": "Hf₃₆O₇₂, over 131 Å². The slab was cut from the bulk crystal, with 3 trilayers, of which the lowest is held. Its back is bare and relaxed. Its lattice is r²SCAN+rVV10's, from our DFT code. Its free atoms were relaxed in r²SCAN in VASP, to a largest force of 0.04 eV/Å.", "threshold_in_r²SCAN": {"eV": 36.9, "between_eV": [36.0, 37.87], "found": "as the middle of those two kicks, to within 2.5%", "the_Hf_leaves_just_above_it_as": "HfO₂"}, "the_kicked_atoms": {"about": "In r²SCAN, before the kick. Bonds are judged by distance, up to 1.25 times the covalent radii's sum, but none is counted between a compound's cations, and only one for an H on a non-metal. Bader's charges scatter by about 0.1 e between like atoms.", "kicked_mass_Da": 178.5, "depth_of_the_Hf_under_the_highest_atom_Å": 0.91, "bonds_to_the_rest_Å": {"Hf–O": [1.96, 1.98, 2.11, 2.24, 2.25, 2.26]}, "in_the_way": "Going straight, a kicked Hf would pass 2.73 Å from Hf 89. They're 3.45 Å apart at rest, and their covalent radii sum to 3.50. So it probably has to squeeze past, and the threshold may not be a measure of its bonds alone.", "Bader_charges_e": {"the_kicked_Hf": 2.6, "mean_of_the_atoms_that_hold_it": {"O": -1.3}}, "the_slab's_gap_on_these_k_points_eV": 4.6}, "frozen_removal_energy": {"about": "The energy to take the kicked atoms far away with every atom frozen, theirs and the slab's, as single points on the r²SCAN structure. The slab and the free atoms are each neutral, and each the lowest that a few starting spins led to. The other methods start from r²SCAN's electronic states, and only rVV10 has long-range dispersion. Nothing relaxes, so it's more than a desorption energy.", "eV": {"r²SCAN": 24.62, "r²SCAN+rVV10": 24.94, "PBEsol": 24.7, "RPBE": 22.29, "HSE06": 24.69}, "the_methods": "agree that it costs energy", "spread_eV": 2.65, "spread_%_of_r²SCAN's": 10.8, "moments_in_r²SCAN_μB": {"free Hf": 2, "the slab that is left": 4.0}}, "trials_in_r²SCAN": [{"kick_eV": 32.45, "outcome": "the Hf turned back", "after_fs": 294, "steps_calculated": 165, "highest_rise_Å": 3.95, "drift_of_the_total_energy_%_of_the_kick": 2.5}, {"kick_eV": 34.23, "outcome": "the Hf turned back", "after_fs": 292, "steps_calculated": 173, "highest_rise_Å": 3.88, "drift_of_the_total_energy_%_of_the_kick": 1.9}, {"kick_eV": 36.0, "outcome": "the Hf turned back", "after_fs": 351, "steps_calculated": 200, "highest_rise_Å": 3.94, "gained_by_changes_of_spin_state_eV": 0.01, "drift_of_the_total_energy_%_of_the_kick": 1.6}, {"kick_eV": 37.87, "outcome": "HfO₂ leaves", "after_fs": 221, "steps_calculated": 120, "highest_rise_Å": 5.25, "kinetic_energy_along_the_normal_eV": 3.16, "binding_that_remains_eV": 0.25, "spare_eV": 2.78, "gained_by_changes_of_spin_state_eV": 0.03, "drift_of_the_total_energy_%_of_the_kick": 0.7}, {"kick_eV": 41.9, "outcome": "HfO₂ leaves", "after_fs": 200, "steps_calculated": 120, "highest_rise_Å": 5.64, "kinetic_energy_along_the_normal_eV": 5.21, "binding_that_remains_eV": 0.09, "spare_eV": 4.96, "gained_by_changes_of_spin_state_eV": 0.03, "drift_of_the_total_energy_%_of_the_kick": 0.7}, {"kick_eV": 54.09, "outcome": "HfO₂ leaves", "after_fs": 142, "steps_calculated": 105, "highest_rise_Å": 5.35, "kinetic_energy_along_the_normal_eV": 11.69, "binding_that_remains_eV": 0.14, "spare_eV": 11.41, "gained_by_changes_of_spin_state_eV": 0.23, "drift_of_the_total_energy_%_of_the_kick": 0.5}], "the_slowest_flight_that_left": {"about": "In r²SCAN, after the kick of 37.87 eV. The rise, the kinetic energy and the pull are along the normal, for the centre of mass of the kicked atoms with any ligands that hung on them, less any that have broken away. Their moment is that within the PAW spheres, which hold only part of it.", "columns": ["fs", "rise_Å", "kinetic_energy_eV", "the_cell's_potential_energy_eV", "pull_back_eV_per_Å", "moment_μB"], "rows": [[12.81, 0.52, 14.29, 4.43, 3.63, 0.0], [25.45, 1.0, 12.71, 9.08, 3.28, 0.0], [39.56, 1.5, 10.7, 12.35, 4.9, 0.34], [55.5, 2.01, 8.37, 16.55, 4.12, 0.39], [73.73, 2.53, 6.98, 18.13, 0.48, 0.37], [91.53, 3.02, 6.71, 17.14, 3.08, 0.41], [113.16, 3.53, 3.63, 19.64, 6.49, 0.4], [141.49, 4.0, 2.07, 20.12, 0.97, 0.0], [176.2, 4.53, 2.46, 20.83, -1.29, 0.0], [205.92, 5.02, 2.35, 21.37, 0.92, 0.0]], "hardest_pull_eV_per_Å": 7.18, "at_a_rise_of_Å": 3.39, "as_HfO₂_comes_clear": {"angle_from_the_normal_deg": 55, "kinetic_energy_of_its_sideways_motion_eV": 6.37, "kinetic_energy_of_its_rotation_and_vibration_eV": 1.03, "kinetic_energy_of_the_slab_eV": 4.29, "largest_move_of_an_atom_of_the_slab_Å": 2.36}}, "least_energy_of_a_particle_that_could_give_the_kick": {"about": "By the kinematics of one elastic head-on collision, from the r²SCAN threshold. They hold only for one direct hit from behind the atom, as by an electron that has crossed a thin foil, and aren't thresholds for a plasma's ions.", "an_ion_eV": {"He": 430.0, "Ne": 101.0, "Ar": 61.8, "Kr": 42.5, "Xe": 37.8}, "an_electron_keV": 1310.0}, "tests_of_the_method": {"The frozen removal energy in r²SCAN on a shifted 2×2 mesh": {"eV": 24.64, "difference_eV": 0.02, "difference_%": 0.1}}, "structure": {"about": "In Å, with atoms counted from 0.", "cell": [[11.87, 0.0, 0.0], [-4.945, 11.033, 0.0], [0.0, 0.0, 22.8]], "symbols": ["O", "O", "O", "O", "O", "O", "O", "O", "O", "Hf", "Hf", "Hf", "O", "O", "O", "Hf", "Hf", "Hf", "Hf", "Hf", "Hf", "O", "O", "O", "Hf", "Hf", "Hf", "O", "O", "O", "O", "O", "O", "O", "O", "O", "O", "O", "O", "O", "O", "O", "O", "O", "O", "Hf", "Hf", "Hf", "O", "O", "O", "Hf", "Hf", "Hf", "Hf", "Hf", "Hf", "O", "O", "O", "Hf", "Hf", "Hf", "O", "O", "O", "O", "O", "O", "O", "O", "O", "O", "O", "O", "O", "O", "O", "O", "O", "O", "Hf", "Hf", "Hf", "O", "O", "O", "Hf", "Hf", "Hf", "Hf", "Hf", "Hf", "O", "O", "O", "Hf", "Hf", "Hf", "O", "O", "O", "O", "O", "O", "O", "O", "O"], "positions": [[-3.286, 10.529, 2.0], [2.319, 6.852, 2.0], [7.924, 3.174, 2.0], [4.985, 4.093, 2.448], [10.59, 0.416, 2.448], [-0.62, 7.771, 2.448], [4.385, 0.5, 2.553], [5.045, 7.855, 2.553], [-1.22, 4.177, 2.553], [-1.768, 9.662, 2.904], [3.837, 5.984, 2.904], [9.442, 2.306, 2.904], [2.559, 4.306, 2.949], [8.164, 0.628, 2.949], [-3.046, 7.983, 2.949], [3.79, 2.556, 3.16], [4.451, 9.911, 3.16], [-1.815, 6.234, 3.16], [0.645, 3.773, 3.445], [6.25, 0.095, 3.445], [6.91, 7.45, 3.445], [1.771, 1.988, 3.136], [2.431, 9.343, 3.136], [8.036, 5.665, 3.136], [0.579, 0.316, 3.425], [1.239, 7.671, 3.425], [6.844, 3.994, 3.425], [5.826, 2.098, 3.943], [6.486, 9.454, 3.943], [0.221, 5.776, 3.943], [0.09, 9.564, 4.154], [5.695, 5.886, 4.154], [-0.571, 2.208, 4.154], [-2.697, 10.416, 4.492], [2.908, 6.738, 4.492], [8.513, 3.06, 4.492], [3.738, 2.889, 5.126], [4.398, 10.244, 5.126], [-1.868, 6.567, 5.126], [1.03, 3.856, 5.49], [6.635, 0.179, 5.491], [7.295, 7.534, 5.49], [0.225, 0.263, 5.724], [0.885, 7.619, 5.724], [6.49, 3.941, 5.724], [5.486, 2.024, 6.025], [6.146, 9.379, 6.025], [-0.119, 5.702, 6.025], [4.219, 0.429, 6.198], [4.879, 7.784, 6.198], [-1.386, 4.106, 6.198], [0.368, 9.592, 6.267], [5.973, 5.914, 6.267], [-0.292, 2.236, 6.267], [-2.666, 10.894, 6.492], [2.939, 7.217, 6.492], [8.544, 3.539, 6.492], [-1.57, 9.025, 6.571], [4.035, 5.347, 6.572], [9.64, 1.67, 6.572], [2.766, 3.751, 6.733], [8.371, 0.073, 6.733], [-2.839, 7.428, 6.733], [1.763, 1.837, 7.03], [2.424, 9.192, 7.03], [8.029, 5.515, 7.03], [1.616, 5.596, 7.261], [7.221, 1.918, 7.262], [-3.989, 9.273, 7.262], [4.516, 2.888, 7.629], [5.176, 10.243, 7.629], [-1.09, 6.565, 7.628], [0.398, 10.054, 8.271], [6.003, 6.375, 8.272], [-0.263, 2.697, 8.272], [-2.396, 10.923, 8.604], [3.21, 7.246, 8.603], [8.814, 3.568, 8.604], [2.425, 3.68, 8.816], [8.031, 0.002, 8.817], [-3.18, 7.357, 8.816], [1.403, 1.784, 9.338], [2.063, 9.139, 9.338], [7.668, 5.461, 9.338], [0.22, 0.109, 9.637], [0.879, 7.464, 9.632], [6.485, 3.786, 9.638], [2.001, 5.683, 9.307], [7.606, 2.005, 9.308], [-3.604, 9.36, 9.308], [4.464, 3.218, 9.593], [5.125, 10.573, 9.593], [-1.141, 6.896, 9.592], [5.689, 1.472, 9.791], [6.35, 8.827, 9.791], [0.084, 5.15, 9.792], [-0.529, 10.827, 9.846], [5.076, 7.149, 9.846], [-1.189, 3.472, 9.846], [-1.738, 8.961, 10.192], [3.867, 5.284, 10.192], [9.472, 1.606, 10.192], [3.269, 1.685, 10.296], [3.929, 9.04, 10.296], [-2.336, 5.362, 10.296], [0.322, 2.612, 10.751], [0.981, 9.965, 10.751], [6.587, 6.289, 10.752]], "held_atoms": [0, 1, 2, 3, 4, 5, 6, 7, 8, 9, 10, 11, 12, 13, 14, 15, 16, 17, 18, 19, 20, 21, 22, 23, 24, 25, 26, 27, 28, 29, 30, 31, 32, 33, 34, 35], "kicked_atoms": [96], "direction_of_the_kick": [-0.763, -0.073, 0.643], "moves_of_over_0.2_Å_by_the_end_of_the_trial_at_37.87_eV": {"O 36": [-0.15, -0.35, -0.05], "O 48": [0.15, 0.01, 0.49], "O 58": [-0.06, -0.1, -0.17], "O 63": [-0.16, 0.08, 0.31], "O 64": [0.05, 0.04, -0.62], "O 66": [-0.09, -0.25, 0.1], "O 68": [-0.34, 0.32, 0.25], "O 70": [-0.25, 0.08, 0.11], "O 72": [0.3, -1.3, -0.02], "O 73": [-0.07, 0.22, 0.02], "O 74": [-0.31, -0.41, 0.23], "O 75": [-0.39, -0.01, 0.91], "O 76": [0.03, -0.46, -0.09], "O 77": [0.0, -0.16, 0.13], "O 78": [0.23, -0.46, 0.31], "O 79": [-0.41, 0.05, -0.15], "O 80": [0.0, 0.28, 0.0], "Hf 81": [-0.59, -0.21, 0.49], "Hf 82": [-0.91, -0.32, 0.77], "Hf 83": [0.05, 0.38, 0.09], "O 84": [-0.55, -0.09, 0.67], "O 85": [0.28, -0.66, 0.6], "O 86": [0.2, 0.35, -0.09], "Hf 87": [0.08, -0.37, -0.04], "Hf 88": [-0.22, 0.06, 0.03], "Hf 89": [-0.46, 0.09, 0.37], "Hf 90": [0.25, 0.3, -0.06], "Hf 91": [-0.8, -0.17, 0.14], "Hf 92": [0.22, -0.08, 0.12], "O 93": [-0.14, 0.4, 0.38], "O 94": [-0.49, 0.07, -0.16], "O 95": [-0.01, -0.23, -0.14], "Hf 96": [-6.47, -0.17, 5.25], "Hf 97": [-0.22, 0.01, -0.01], "Hf 98": [-0.25, 0.0, -0.04], "O 99": [-4.89, 0.37, 3.79], "O 101": [-0.53, -0.19, 0.32], "O 102": [-3.9, -2.74, 5.76], "O 103": [-0.66, -0.19, 0.22], "O 105": [-0.26, 0.07, 0.42], "O 106": [-1.7, -1.62, -0.25], "O 107": [-0.02, 0.37, 0.0]}}, "run_times": ["r²SCAN relaxation in VASP (108 atoms): 691 s on 32 vCPUs (AMD EPYC).", "single point in VASP (r²SCAN), 7 runs (105 to 108 atoms): 184 to 1,368 s each on 32 vCPUs (AMD EPYC, Intel Xeon).", "single points of a free atom or molecule in VASP, in several spin states (r²SCAN), 4 runs (1 to 3 atoms): 92 to 712 s each on 16 vCPUs (AMD EPYC, Intel Xeon).", "a leg of a r²SCAN trajectory in VASP, 30 runs (108 atoms): 347 to 5,368 s each on 32 vCPUs (AMD EPYC, Intel Xeon).", "single points in VASP (r²SCAN, r²SCAN+rVV10, PBEsol, RPBE), 2 runs (107 to 108 atoms): 297 to 1,193 s each on 32 vCPUs (AMD EPYC).", "single points of a free atom or molecule in VASP, in several spin states (r²SCAN, r²SCAN+rVV10, PBEsol, RPBE) (1 atoms): 642 s on 16 vCPUs (AMD EPYC).", "r²SCAN single point in VASP, with Bader's charges by critic2 (108 atoms): 170 s on 32 vCPUs (AMD EPYC).", "single points in VASP (r²SCAN, HSE06), 2 runs (107 to 108 atoms): 912 to 2,303 s each on 32 vCPUs (AMD EPYC).", "single points of a free atom or molecule in VASP, in several spin states (r²SCAN, HSE06) (1 atoms): 798 s on 16 vCPUs (Intel Xeon)."]}